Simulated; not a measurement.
{"formula": "La4Mn3Sb8", "space_group": "I-42m", "property": "band gap", "method": {"name": "HSE06, without phonons or spin–orbit coupling", "program": "dft", "known_error": "In our tests HSE06 closed several narrow gaps, of up to 0.3 eV, and an optical one of 0.75 eV. A zero can also be false where the real crystal has a lower symmetry."}, "notes": ["The run keeps the crystal's symmetry, so it could miss a gap that needs orbitals or charges to order.", "The remaining notes are on the crystal's structure and ground state.", "r²SCAN+rVV10 can give a metal moments that are too large, or that the real one lacks, and can choose the wrong order."], "caution": "The crystal's structure or ground state is in some doubt; see the notes after the results.", "structure": {"cell": {"a": 6.215, "c": 21.615}, "sites": [["La", "8i", 0.2491, 0.2491, 0.1338], ["Mn", "2a", 0, 0, 0], ["Mn", "4c", 0, 0.5, 0], ["Sb", "4d", 0, 0.5, 0.25], ["Sb", "4e", 0, 0, 0.2502], ["Sb", "8i", 0.2495, 0.2495, 0.4243]], "relaxed_in": "r²SCAN+rVV10", "starting_structure": "a calculated one from the Alexandria database"}, "values": {"band_gap_eV": 0.0}, "ground_state": {"method": "r²SCAN+rVV10", "program": "dft", "energy_above_hull_meV_per_atom": 0, "band_gap_eV": 0.0, "band_gap_with_spin_orbit_eV": 0.0, "magnetic_order": "ferrimagnetic", "kind_of_order_is_decided_in_this_method": false}, "notes_on_the_results": {"notes": ["Neither spin has a gap at the Fermi level in HSE06.", "The remaining notes are on the crystal's structure and ground state.", "The magnetic order is undecided, since the lowest states are too close to rank with confidence."]}, "run_times": {"this_property": ["HSE06 single point with band energies (15 atoms, 75 k-points, bands at 11 k-points, spin-polarised): 1.9 min on 32 vCPUs (AMD EPYC).", "HSE06 single point (15 atoms, 75 k-points, spin-polarised): 86 s on 16 vCPUs (AMD EPYC).", "Together these used 82 vCPU-minutes."]}}